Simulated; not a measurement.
{"formula": "CaCuScTe3", "space_group": "Pnma", "property": "Bader charges", "method": {"name": "r²SCAN+rVV10, with Bader's analysis of the density", "program": "our DFT code", "known_error": "In our tests on over 100 crystals, our DFT code's and VASP's mean charges of an element differed by 0.01 e in the median, and by about 0.3 e at most, in perchlorates, where our DFT code's match a calculation with all the electrons."}, "notes": ["Sites are numbered by element in the order of the structure's list, and are given only where an element's atoms differ by 0.05 e or more.", "A Bader charge is not an oxidation state: in a salt it's usually smaller, and in an alloy it also counts how the atoms share the space.", "Our own script averages the atoms' charges, and gives any maximum of the density on a bond between two like atoms of a non-metal or metalloid to those atoms.", "The values leave out spin–orbit coupling.", "The remaining notes are on the crystal's structure and ground state.", "r²SCAN+rVV10 puts Cu's and Ag's filled d levels too high, so such a compound's gap is typically 0.6 to 1.1 eV too narrow, and can close.", "With spin–orbit coupling a gap in r²SCAN+rVV10 is usually too narrow, so it needn't be nearer the real one than the gap without."], "caution": "The crystal's structure or ground state is in some doubt; see the notes after the results.", "values": {"mean_charges_e": {"Ca": 1.47, "Cu": 0.12, "Sc": 1.69, "Te": -1.09}, "charges_of_unlike_sites_e": {"Te1": -1.25, "Te2": -1.13, "Te3": -0.9}, "mean_basin_volumes_Å3": {"Ca": 14.8, "Cu": 15.0, "Sc": 11.6, "Te": 39.6}}, "structure": {"cell": {"a": 13.859, "b": 4.132, "c": 11.193}, "sites": [["Ca", "4c", 0.2145, 0.25, 0.0517], ["Cu", "4c", 0.4939, 0.25, 0.5789], ["Sc", "4c", 0.0086, 0.25, 0.329], ["Te", "4c", 0.1117, 0.25, 0.56], ["Te", "4c", 0.3595, 0.25, 0.7486], ["Te", "4c", 0.3891, 0.25, 0.3803]], "relaxed_in": "r²SCAN+rVV10", "starting_structure": "a calculated one from the Open Quantum Materials Database"}, "ground_state": {"method": "r²SCAN+rVV10", "program": "our DFT code", "energy_above_hull_meV_per_atom": 5, "magnetic_order": "none"}, "notes_on_the_results": {"notes": ["The remaining notes are on the crystal's structure and ground state.", "The ground state's band edges weren't searched for again with spin–orbit coupling, so its gap with that may be too wide."]}, "run_times": {"this_property": ["Our DFT code, r²SCAN+rVV10 single point with Bader charges (24 atoms, 72 k-points): 37 s on 16 vCPUs (AMD EPYC)."]}}